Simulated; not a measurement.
{"formula": "Pr2CoTiO6", "space_group": "P2_1/c", "property": "electronic permittivity and Born charges", "method": {"name": "HSE06 perturbation theory, with the ions held, on the structure from r²SCAN+U (U = 2.3 eV on Co and 1.4 eV on Ti), in its magnetic order", "program": "our DFT code", "known_error": "In our tests of HSE06 on 15 magnetic insulators, beside four in which it gave no value or didn't finish, the electronic permittivity was typically 6% from the measured one, and no crystal's mean error was much over 10%, except in two compounds of Eu, whose values were 20 and 51% too high, but no tested crystal had 4f in the core."}, "notes": ["The indices and the reflectance, at normal incidence, hold well below the gap and above the vibrations, and the polarisability is by Clausius and Mossotti's relation. A single permittivity is a mean over directions, and the single index and the reflectance follow from the mean electronic permittivity. The principal indices are listed lowest first, and the birefringence is their spread.", "Tensors have x along a and y in the plane of a and b, and a Born tensor is that of the atom at its site's listed position, with a row for each direction of the field. An element's sites are numbered in the structure's order.", "The structure's stability wasn't tested in HSE06.", "The remaining notes are on the crystal's structure and ground state.", "Pr is calculated as trivalent, with its 4f electrons held in the core, so their moment and levels are left out. Its PAW file is pslibrary's, regenerated with an added f projector that was set by agreement with VASP.", "Pr's filled 4f level can really lie above the anions' bands, and narrow the gap greatly.", "In our tests on oxides, the gap in r²SCAN with a U missed measured ones by 0.5 eV on average, and was about as often too wide as too narrow.", "r²SCAN+U can choose the wrong magnetic order, or give one to a crystal that really has none."], "structure": {"cell": {"a": 5.504, "b": 5.671, "c": 9.573, "beta": 125.03}, "sites": [["Pr", "4e", 0.2369, 0.0529, 0.7493], ["Co", "2a", 0, 0, 0], ["Ti", "2d", 0.5, 0, 0.5], ["O", "4e", 0.1707, 0.1983, 0.4555], ["O", "4e", 0.2554, 0.7163, 0.4516], ["O", "4e", 0.3459, 0.0251, 0.2583]], "relaxed_in": "r²SCAN+U (U = 2.3 eV on Co and 1.4 eV on Ti)", "starting_structure": "a calculated one from the Open Quantum Materials Database"}, "values": {"electronic_permittivity": 4.8, "refractive_index": 2.19, "principal_refractive_indices": [2.174, 2.201, 2.201], "birefringence": 0.027, "reflectance_below_the_gap": 0.139, "electronic_polarisability_Å3_per_formula_unit": 16.3, "electronic_permittivity_tensor": [[4.84, 0, 0.03], [0, 4.84, 0], [0.03, 0, 4.73]], "born_charges_e": [{"site": "Pr", "mean": 4.09, "tensor": [[4.25, 0.26, 0.12], [0.14, 4.11, 0.03], [-0.08, 0.17, 3.91]]}, {"site": "Co", "mean": 2.37, "tensor": [[2.27, 0.14, -0.13], [0, 2.47, -0.04], [0.09, -0.04, 2.37]]}, {"site": "Ti", "mean": 5.48, "tensor": [[5.47, 0.14, 0.02], [0.27, 5.48, -0.19], [0.22, -0.02, 5.5]]}, {"site": "O1", "mean": -2.66, "tensor": [[-3.09, 0.57, -0.15], [0.58, -2.7, 0.09], [-0.2, 0.02, -2.19]]}, {"site": "O2", "mean": -2.68, "tensor": [[-2.58, -0.61, -0.29], [-0.63, -3.26, -0.4], [-0.27, -0.39, -2.2]]}, {"site": "O3", "mean": -2.67, "tensor": [[-2.45, 0.26, 0.38], [0.27, -2.13, 0.17], [0.4, 0.17, -3.45]]}]}, "ground_state": {"method": "r²SCAN+U", "program": "our DFT code", "energy_above_hull_meV_per_atom": 0, "magnetic_order_without_4f_moments": "antiferromagnetic"}, "run_times": {"this_property": ["Our DFT code, HSE06 single point (40 atoms, 12 k-points, spin-polarised): 26 min on 16 vCPUs (AMD EPYC).", "Our DFT code, HSE06 DFPT permittivity and Born charges with their ground state (40 atoms, 12 k-points, spin-polarised): 34 min on 32 vCPUs (AMD EPYC).", "Together these used 25 vCPU-hours."]}}